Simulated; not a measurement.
{"molecule": "SiH2(CF3)", "what": "The cross section and rate for the ionisation of dihydrido(trifluoromethyl)silicon by electrons, with its polarisability, in the gas", "formula": "CH2F3Si", "ligands": {"CF3": "trifluoromethyl"}, "about": "Each species is calculated as one molecule in vacuum, in its lowest form found. Molecules are chosen to fill series, and some have never been made.", "series": ["The ions of MH2(CF3), in the gas", "The ions of Si(CF3)X2, in the gas", "The ions of SiH2X, in the gas", "The ions of SiHₙ(CF3), in the gas", "The ions of SiH₃₋ₙ(CF3)ₙ, in the gas"], "method": {"structure": "The lowest form found of the neutral, a doublet, from starts that the learned potential OrbMol-v2 proposed. It was relaxed in ωB97X-D3(BJ), in PySCF.", "cross_section": "The binary-encounter-Bethe (BEB) model of Kim and Rudd (Phys. Rev. A 50, 3954), a formula with no fitted constant, on the binding and kinetic energies of Hartree–Fock orbitals from PySCF 2.15.1. Those are in def2-TZVP. The level with the largest share (96%) of the orbital that ωB97X-D3(BJ)'s ion lacks is moved to ωB97M-V's vertical ionisation energy, as is any that lies above that, and the others keep Hartree–Fock's energies, which are often too deep. The rates depend strongly on those levels, so they're rougher than the peak. It's the total over all the ions that a collision gives, but leaves out excitation followed by autoionisation. Orbitals of like energies are listed together. Atoms beyond Ne have that basis uncontracted, and SBKJC core potentials, after Huo and Kim (Chem. Phys. Lett. 319, 576). Ionisation from those cores is left out.", "on_G₀W₀'s_levels": "The same sum, on ωB97X-D3(BJ)'s orbitals in that basis, with their binding energies from PySCF's G₀W₀ (density-fitted, by analytic continuation), and with no level moved. Each estimates a band of the photoelectron spectrum, without spin–orbit coupling, though beyond about 20 eV a real band often breaks up into satellites. Levels that DFT puts deeper than 40 eV only keep DFT's energies, and are marked so. A level's make-up is Löwdin's, in the free atoms' orbitals. Each spin has levels of its own, which only roughly stand for the ion's multiplets.", "dipole_and_polarisability": "ωB97M-V without its VV10 term, in PySCF, with all electrons in x2c-TZVPPall and diffuse functions. The polarisability is the electronic part alone, from the dipole in small static fields."}, "checks_against_measurements": ["On 13 measured peak cross sections of main-group molecules (etchants, CO2 and halides of Si, Ga, Ge and Sn), BEB on Hartree–Fock's levels is off by a mean of 1.54 Å² (20.6%), and it misses the limits that were set beforehand (20% in values, 50% in their differences, and 85% of those with the right sign). Its mean signed error is -9.8%, and its largest is 3.71 Å². Its differences between related molecules are 38% off, and 10 of the 11 that are clearly not zero have the right sign. On those 13, BEB on G₀W₀'s levels is off by 22.7%, and misses the limits too. On 7 more (alcohols, oxides of nitrogen and C2H2), which are too few to judge, the two are off by 12.5% and 20.6%, or 16.1% and 19.5% with a rough value for SiMe4.", "The rates, and the cross sections away from the peak, aren't checked.", "On 240 measured photoelectron bands up to 20 eV, of 50 small closed-shell molecules with no metal (matched in order), G₀W₀ is off by a mean of 0.24 eV (1.6%) and at most 1.0 eV, which passes the limit of 3% that was set beforehand. On 58 measured first bands of closed shells, many with heavy atoms, G₀W₀ is off by a mean of 0.15 eV (1.3%) and at most 0.5 eV, which passes the limit of 3% that was set beforehand. Radicals' aren't checked.", "On 16 measured polarisabilities (of hydrides, halides, three metallocenes and OsO4), ωB97M-V is off by a mean of 0.31 Å³ (3.6%), which passes the limit of 6% that was set beforehand, as do its trends. It had no case like this one, so this counts as unchecked."], "vertical_ionisation_energy_eV": {"ωB97M-V": 9.37, "PBE0-D3(BJ)": 9.57, "r²SCAN-D4": 9.6, "B2GP-PLYP-D3(BJ)": 9.49, "CCSD(T)": 9.52}, "Hartree–Fock_orbitals_[binding_eV,kinetic_eV,electrons]": [[10.3, 16.3, 1, "moved to the ionisation energy"], [13.7, 50.7, 2], [14.1, 15.8, 2], [17.5, 94.3, 2], [17.9, 90.3, 4], [18.3, 32.3, 1], [19.2, 84.5, 4], [19.3, 34.9, 1], [22.1, 75.4, 4], [22.6, 51.9, 2], [26.3, 74.5, 2], [44.2, 105.4, 4], [46.7, 91.7, 2], [312.6, 436.5, 2], [716.5, 1013.4, 6]], "BEB_cross_section_Å²": {"10 eV": 0.0686, "12 eV": 0.293, "15 eV": 0.704, "20 eV": 1.79, "30 eV": 4.2, "50 eV": 6.61, "70 eV": 7.45, "100 eV": 7.67, "200 eV": 6.65, "500 eV": 4.22, "1000 eV": 2.65}, "its_peak": {"eV": 94, "Å²": 7.68}, "BEB_rate_coefficient_for_Maxwellian_electrons_m³_per_s": {"kT = 2 eV": {"value": 1.4e-16, "with_the_methods'_highest_and_lowest_ionisation_energies": [1.3e-16, 1.4e-16]}, "kT = 3 eV": {"value": 1.1e-15, "with_the_methods'_highest_and_lowest_ionisation_energies": [1e-15, 1.1e-15]}, "kT = 5 eV": {"value": 7.2e-15, "with_the_methods'_highest_and_lowest_ionisation_energies": [6.9e-15, 7.2e-15]}, "kT = 10 eV": {"value": 4.2e-14, "with_the_methods'_highest_and_lowest_ionisation_energies": [4.1e-14, 4.2e-14]}}, "on_G₀W₀'s_levels": {"G₀W₀_levels_[binding_eV,kinetic_eV,electrons,make-up]": [[9.7, 17.9, 1, "75% Si 3p"], [12.7, 57.9, 2, "42% F 2p, 20% Si 3p"], [13.5, 18.5, 1, "57% H 1s, 34% Si 3p"], [13.8, 19.2, 1, "57% H 1s, 34% Si 3p"], [15.2, 96.3, 2, "100% F 2p"], [15.8, 90.0, 4, "96% F 2p"], [16.8, 85.0, 4, "99% F 2p"], [17.1, 34.9, 1, "32% H 1s, 31% F 2p"], [17.5, 38.8, 1, "36% F 2p, 27% Si 3s"], [20.0, 77.1, 4, "75% F 2p"], [20.3, 42.7, 2, "38% F 2p, 29% C 2p"], [23.5, 76.2, 2, "48% F 2p, 22% C 2s"], [38.0, 105.8, 4, "83% F 2s"], [40.6, 90.1, 2, "69% F 2s"], [286.1, 435.9, 2, "100% C 1s", "DFT's"], [674.7, 1012.8, 6, "100% F 1s", "DFT's"]], "BEB_cross_section_Å²": {"10 eV": 0.0256, "12 eV": 0.222, "15 eV": 0.715, "20 eV": 2.18, "30 eV": 5.01, "50 eV": 7.66, "70 eV": 8.56, "100 eV": 8.76, "200 eV": 7.54, "500 eV": 4.76, "1000 eV": 2.98}, "its_peak": {"eV": 92, "Å²": 8.78}, "BEB_rate_coefficient_for_Maxwellian_electrons_m³_per_s": {"kT = 2 eV": 1.3e-16, "kT = 3 eV": 1.1e-15, "kT = 5 eV": 8.2e-15, "kT = 10 eV": 4.9e-14}, "agreement": "Its first level, at 9.73 eV, is 4% above ωB97M-V's vertical ionisation energy. Its peak is 14% above that on Hartree–Fock's levels, and its rate at kT = 3 eV is 4% above theirs."}, "in_ωB97M-V": {"dipole_moment_D": 2.24, "mean_polarisability_Å³": 6.96}, "atoms_in_ωB97X-D3(BJ)_Å": "Si 0.000 0.000 0.000; H -0.507 -1.035 0.931; H -0.302 1.378 0.453; F 2.310 -1.402 -0.500; C 1.927 -0.177 -0.078; F 2.500 0.013 1.134; F 2.484 0.724 -0.917", "run_times": ["ωB97X-D3(BJ) relaxations of a neutral species, with its vibrations, and its single points in four functionals and with spin–orbit coupling, and its ions at that structure, its Hartree–Fock orbitals and its dipole in small fields, in PySCF (7 atoms): 301 s on 4 vCPUs (AMD EPYC).", "ωB97X-D3(BJ) single points of a neutral and its cation, with the neutral's Hartree–Fock orbitals and G0W0 levels, in PySCF (7 atoms): 54 s on 4 vCPUs (AMD EPYC)."]}